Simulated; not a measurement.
{"formula": "Y3AuGa3Ge2", "space_group": "P-62m", "property": "Bader charges", "method": {"name": "r²SCAN, with Bader's analysis of the density", "program": "our DFT code", "known_error": "In our tests on over 100 crystals, our DFT code's and VASP's mean charges of an element differed by 0.01 e in the median, and by about 0.3 e at most, in perchlorates, where our DFT code's match a calculation with all the electrons."}, "notes": ["A Bader charge is not an oxidation state: in a salt it's usually smaller, and in an alloy it also counts how the atoms share the space.", "Our own script averages the atoms' charges, and gives any maximum of the density on a bond between two like atoms of a non-metal or metalloid to those atoms.", "Electrons between the atoms, as in an electride, count as an atom's unless the density has a maximum there.", "The values leave out spin–orbit coupling."], "values": {"mean_charges_e": {"Y": 1.61, "Au": -1.39, "Ga": -0.15, "Ge": -1.49}, "mean_basin_volumes_Å3": {"Y": 16.2, "Au": 24.8, "Ga": 19.1, "Ge": 26.5}}, "structure": {"cell": {"a": 7.077, "c": 4.234}, "sites": [["Y", "3f", 0.4112, 0, 0], ["Au", "1a", 0, 0, 0], ["Ga", "3g", 0.7578, 0, 0.5], ["Ge", "2d", "1/3", "2/3", 0.5]], "relaxed_in": "r²SCAN", "starting_structure": "a calculated one from the Alexandria database"}, "ground_state": {"method": "r²SCAN", "program": "our DFT code", "energy_above_hull_meV_per_atom": 67, "magnetic_order": "none"}, "run_times": {"this_property": ["Our DFT code, r²SCAN single point with Bader charges (9 atoms, 588 k-points): 29 s on 4 vCPUs (AMD EPYC)."]}}